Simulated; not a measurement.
{"formula": "Ag2Zn3F8", "space_group": "C2/m", "property": "electronic permittivity and Born charges", "method": {"name": "HSE06 perturbation theory, with the ions held, on the structure from r²SCAN", "program": "dft", "known_error": "In our tests of HSE06 on 19 crystals without moments, the electronic permittivity was typically 2% from the measured one, and at worst 35% too low."}, "notes": ["The indices and the reflectance, at normal incidence, hold well below the gap and above the vibrations, and the polarisability is by Clausius and Mossotti's relation. A single permittivity is a mean over directions, and the single index and the reflectance follow from the mean electronic permittivity. The principal indices are listed lowest first, and the birefringence is their spread.", "Tensors have x along a and y in the plane of a and b, and a Born tensor is that of the atom at its site's listed position, with a row for each direction of the field. An element's sites are numbered in the structure's order.", "The structure's stability wasn't tested in HSE06.", "The remaining notes are on the crystal's structure and ground state.", "r²SCAN puts Cu's and Ag's filled d levels too high, so such a compound's gap is typically 1 to 2 eV too narrow, and can close."], "structure": {"cell": {"a": 10.942, "b": 6.244, "c": 5.277, "beta": 92.03}, "sites": [["Ag", "4i", 0.2786, 0, 0.9839], ["Zn", "2a", 0, 0, 0], ["Zn", "4h", 0, 0.2585, 0.5], ["F", "4i", 0.0974, 0, 0.6749], ["F", "4i", 0.3969, 0, 0.3633], ["F", "8j", 0.0988, 0.223, 0.1886]], "relaxed_in": "r²SCAN", "starting_structure": "a calculated one from the Alexandria database"}, "values": {"electronic_permittivity": 2.4, "refractive_index": 1.55, "principal_refractive_indices": [1.536, 1.542, 1.567], "birefringence": 0.031, "reflectance_below_the_gap": 0.046, "electronic_polarisability_Å3_per_formula_unit": 13.7, "electronic_permittivity_tensor": [[2.38, 0, -0.01], [0, 2.46, 0], [-0.01, 0, 2.36]], "born_charges_e": [{"site": "Ag", "mean": 1.35, "tensor": [[1.53, 0, 0.05], [0, 1.23, 0], [0.01, 0, 1.29]]}, {"site": "Zn1", "mean": 2.17, "tensor": [[2.12, 0, 0.2], [0, 2.15, 0], [0.07, 0, 2.23]]}, {"site": "Zn2", "mean": 2.26, "tensor": [[1.95, 0, -0.19], [0, 2.41, 0], [-0.05, 0, 2.43]]}, {"site": "F1", "mean": -1.19, "tensor": [[-1.12, 0, -0.14], [0, -1.14, 0], [-0.2, 0, -1.32]]}, {"site": "F2", "mean": -1.15, "tensor": [[-1.06, 0, -0.35], [0, -1.26, 0], [-0.37, 0, -1.15]]}, {"site": "F3", "mean": -1.17, "tensor": [[-1.18, -0.2, 0.27], [-0.19, -1.16, -0.16], [0.29, -0.13, -1.18]]}]}, "ground_state": {"method": "r²SCAN", "program": "dft", "energy_above_hull_meV_per_atom": 57, "magnetic_order": "none"}, "run_times": {"this_property": ["HSE06 single point (13 atoms, 30 k-points): 7 s on 16 vCPUs (AMD EPYC).", "HSE06 DFPT permittivity and Born charges with their ground state (13 atoms, 30 k-points, further k-points of its own for the field's response): 1.8 min on 16 vCPUs (Intel Xeon).", "Together these used 31 vCPU-minutes."]}}